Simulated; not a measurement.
{"formula": "Ba2SmReO6", "space_group": "Fm-3m", "property": "surface energy and work function", "of": {"face": "(1 1 1)", "terminations": ["Ba, with 3 O at 0.09 Å beneath it as cut", "Sm, with Ba at 1.23 Å beneath it as cut"]}, "method": {"name": "r²SCAN on a slab", "program": "our DFT code", "known_error": "In our r²SCAN tests on four faces of Fe and Ni, work functions were 0.25 to 1.0 eV too low, and Fe's mean surface energy matched measurement; other magnets' are untested."}, "notes": ["The slab was started in the crystal's magnetic order, and no other was tried at the face.", "The surface stress is rough: in our test on one face of a metal, it went from 0.8 to 1.9 N/m with the mesh and the thickness.", "The moments are sizes, for each element's outermost atoms, however deep those lie. Each is within a sphere whose radius is about 0.4 of its atom's shortest bond, so a change in that bond at the face changes the value by that alone.", "The cut breaks 19.3 Ba–O (3.01 Å) and 9.6 Sm–O (2.28 Å) bonds per nm², for the two new faces together.", "The slab's two sides differ, so its energy and stress are their means, and any pair of numbers is in the order of the terminations.", "The slab is bare and stoichiometric. A learned potential (PET-OMat) chose its cut and starting positions, from which r²SCAN relaxed it, with its middle held. A reconstruction may have been missed, and no other thickness was tried.", "The values leave out spin–orbit coupling.", "The remaining notes are on the crystal's structure and ground state.", "Sm is calculated as trivalent, with its 4f electrons held in the core, so their moment and levels are left out. Its PAW file is pslibrary's, regenerated with an added f projector that was set by agreement with VASP.", "Without a U, r²SCAN can turn an insulating oxide or halide with moments into a metal.", "The ground state's values with spin–orbit coupling are our DFT code's without it, plus the changes that VASP finds in r²SCAN, since our DFT code can't add it with our PAW files that hold 4f electrons in the core.", "The magnetic orders were compared without spin–orbit coupling, which is strong on Re, and can change which is lowest.", "r²SCAN can give a metal moments that are too large, or that the real one lacks, and can choose the wrong order."], "caution": "The crystal's structure or ground state is in some doubt; see the notes after the results.", "values": {"mean_surface_energy_J_per_m2": 1.28, "work_function_eV": [2.33, 2.74], "mean_tensile_surface_stress_averaged_over_directions_N_per_m": 1.6, "outer_atoms_move_out_from_slab_middle_A": [{"Ba": -0.17}, {"Sm": -0.06}], "moment_within_spheres_of_topmost_atoms_μB": [{"Re": 0.14}, {"Re": 1.32}], "their_moment_within_spheres_in_the_crystal_μB": [{"Re": 0.85}, {"Re": 0.85}]}, "structure": {"cell": {"a": 8.483}, "sites": [["Ba", "8c", 0.25, 0.25, 0.25], ["Sm", "4a", 0, 0, 0], ["Re", "4b", 0.5, 0.5, 0.5], ["O", "24e", 0.269, 0, 0]], "relaxed_in": "r²SCAN", "starting_structure": "a calculated one from the Materials Project", "slab": {"atoms": 40, "thickness_A": 19.6, "surface_cell": {"a": 6.0, "b": 6.0, "gamma": 120.0}}}, "ground_state": {"method": "r²SCAN", "program": "our DFT code", "energy_above_hull_meV_per_atom": 0, "magnetic_order_without_4f_moments": "antiferromagnetic"}, "notes_on_the_results": {"notes": ["Another cut of this face gives 1.31 J/m².", "The remaining notes are on the crystal's structure and ground state.", "The Re ions lie on a symmetry axis and, by a rough count from the net moment, may have their d level partly filled. Uniform strains that split it led to no clearly lower state, but no run started from a Jahn–Teller distortion that alternates from ion to ion. So r²SCAN could have missed a gap that needs such a distortion, or an order of the orbitals or charges."]}, "run_times": {"this_property": ["The learned potential PET-OMat, first guess at the structure, which DFT may not use (20 atoms): 12 s on 4 vCPUs (AMD EPYC).", "The learned potential PET-OMat, screening and relaxations of candidate slabs, 4 runs: from 81 s (at most 96 atoms, 1 face) to 5.0 min (at most 96 atoms, 5 faces) on 16 vCPUs (AMD EPYC), summing to 12 min.", "Our DFT code, r²SCAN relaxation in a fixed cell, 4 runs (spin-polarised, cell with vacuum): from 3.2 min (40 atoms, 49 k-points, 8 steps) to 19 min (80 atoms, 28 k-points, 8 steps) on 16 vCPUs (AMD EPYC), summing to 33 min.", "Our DFT code, r²SCAN single point, 8 runs (spin-polarised): from 50 s (20 atoms, 700 k-points) to 19 min (80 atoms, 60 k-points, cell with vacuum) on 16 vCPUs (AMD EPYC), summing to 43 min.", "Our DFT code, r²SCAN single point with band energies (80 atoms, 36 k-points, bands at 14 k-points, spin-polarised, cell with vacuum): 8.2 min on 16 vCPUs (AMD EPYC).", "Together these used 26 vCPU-hours.", "These runs were for 4 cuts of its faces together."]}}